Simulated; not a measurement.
{"material": "amorphous Ta₀.₇La₀.₃O₂.₂ on monolayer MoSe₂", "family": "amorphous insulators on monolayer channels", "design": {"channel": "MoSe2", "host": "Ta", "guest": "La", "share": 0.3, "nitrogen": 0}, "what": "one periodic stack of amorphous Ta₀.₇La₀.₃O₂.₂ and monolayer MoSe₂, with two interfaces", "formula": "La11Mo12Ta25H8O83Se24", "method": "A stack is periodic, with one perfect trigonal prismatic sheet of 12 formula units between the two faces of a film of the insulator. The film was melted and quenched alone by the learned potential PET-MAD, with every mass set to 25 u, and four hydrogens on each face, which extra anions balance (two H₂O in an oxide). Restraints kept it within 21 Å, the anions apart, and each hydrogen on an anion near its face. That potential, with D3's dispersion, laid the sheet on the film and set the stack's height. Then r²SCAN+rVV10 relaxed its atoms for up to about eight steps at Γ, and r²SCAN at one other k-point lined up the sheet and the film's middle by the potentials at their atoms. The insulator's edges are medians over 6 cells of the glass alone, which PET-MAD quenched and r²SCAN relaxed. They are from PBE0 with 1/ε∞ of exact exchange, in one snapshot of PET-MAD's zero-point and 300 K vibrations. The sheet is cut from the 2H crystal, as r²SCAN+rVV10 relaxes that. Its edges are the free sheet's in HSE06, each moved as spin–orbit coupling moves r²SCAN's. The code is our DFT code, but for the crystal, the spin–orbit shifts and the glass's ε∞, which are VASP's.", "check_against_measurements": {"summary": "This method failed its check, against 20 barriers for holes by photoemission on MoS₂ and WS₂ of one or more layers. A change of insulator was 1.31 eV off (root mean square), where 0.5 was allowed and predicting no change gives 1.28. The values were 1.0 eV off, and the worst, one each of TiO₂ and ZnO, 2.5 eV. Three changes of channel on silica were 0.95 eV off, against 0.57. Six conduction edges by internal photoemission were from 0.4 eV too low to 1.4 eV too high. These figures are from before hydrogen was tethered to the anions in the melt. The channel's gap, which the barrier for electrons subtracts, is unchecked, as are the density, the permittivity and the bonds.", "properties": {}}, "caveats": ["The barriers rest on the dipoles of the film's faces, which the potential and the assumed amount of hydrogen set, and the standard errors leave that out. The potential feels no long-range field, and nothing keeps a film unpolarised. So a stack's barriers are for the film's middle, between faces whose own can differ by 2 eV. An insulator that is grown on a sheet may meet it quite differently, and its screening of the sheet's gap isn't included.", "A stack has a gap if r²SCAN gives it over 0.3 eV at its one k-point. The others are averaged in, and the mean is unsound if they are the majority.", "By our own rule, a cell is partly crystallised if its cations' strongest Bragg peak is over half a perfect crystal's. Glassy ones have 0.15 to 0.4 of it, and some lie between.", "The hybrid's gaps of these glasses can miss those of real films by about 2 eV either way. Silica's is 9.9 eV against a measured 8.9 (Afanas'ev and Stesmans, 2000).", "The quick quench leaves defects in some films, such as molecules of water, or silicon with under four anions."], "this_stack": {"electron_barrier_ev": 1.363, "hole_barrier_ev": 2.566, "r2scan_gap_at_one_k_point_ev": 2.003}, "mean_of_all_stacks": {"electron_barrier_ev": 1.493, "hole_barrier_ev": 2.435, "percent_with_a_gap": 100.0}, "partly_crystallised": false, "strongest_bragg_peak_of_the_cations": 0.266, "closest_pair_across_without_hydrogen": {"atoms": "Se–O", "angstrom": 3.0}, "hydrogens_on_no_anion": 0, "oxygens_with_two_or_more_hydrogens": 1, "quench_ps": 14.1, "structure_from_learned_potential": {"lattice_angstrom": [[11.46, 0.0, 0.0], [-5.73, 9.924, 0.0], [0.0, 0.0, 26.71]], "sites_fractional": [["Mo", 0.1636, 0.6766, 0.0641], ["Se", 0.8289, 0.3422, 0.0016], ["Se", 0.831, 0.3425, 0.1256], ["Mo", 0.3304, 0.0099, 0.0648], ["Se", 0.9966, 0.6761, 0.0023], ["Se", 0.9963, 0.6753, 0.1262], ["Mo", 0.1628, 0.1756, 0.0637], ["Se", 0.8296, 0.8409, 0.0024], ["Se", 0.8306, 0.8434, 0.1264], ["Mo", 0.33, 0.5089, 0.0644], ["Se", 0.9964, 0.1751, 0.0013], ["Se", 0.9944, 0.177, 0.1241], ["Mo", 0.497, 0.8426, 0.0647], ["Se", 0.1653, 0.5109, 0.0016], ["Se", 0.1624, 0.5092, 0.1255], ["Mo", 0.4965, 0.3418, 0.0646], ["Se", 0.1636, 0.0089, 0.0023], ["Se", 0.1629, 0.0093, 0.126], ["Mo", 0.6646, 0.6752, 0.0651], ["Se", 0.3304, 0.3424, 0.0023], ["Se", 0.3292, 0.3423, 0.126], ["Mo", 0.8291, 0.0081, 0.0636], ["Se", 0.499, 0.6756, 0.0037], ["Se", 0.4964, 0.6752, 0.1266], ["Mo", 0.6635, 0.1754, 0.064], ["Se", 0.3308, 0.8443, 0.0031], ["Se", 0.3298, 0.8423, 0.1266], ["Mo", 0.8299, 0.5088, 0.0642], ["Se", 0.4964, 0.1755, 0.0026], ["Se", 0.4981, 0.1762, 0.1264], ["Mo", 0.9964, 0.8424, 0.0644], ["Se", 0.6629, 0.5087, 0.0027], ["Se", 0.6637, 0.5079, 0.1266], ["Mo", 0.9966, 0.3434, 0.0629], ["Se", 0.6619, 0.0077, 0.0019], ["Se", 0.664, 0.0094, 0.1261], ["O", 0.3452, 0.3969, 0.5035], ["O", 0.2931, 0.0032, 0.6281], ["O", 0.9955, 0.6593, 0.6031], ["Ta", 0.0057, 0.2393, 0.617], ["O", 0.9899, 0.5662, 0.7657], ["Ta", 0.4018, 0.7536, 0.8359], ["O", 0.0076, 0.3348, 0.7773], ["La", 0.3864, 0.0166, 0.4404], ["Ta", 0.4722, 0.1032, 0.5926], ["O", 0.218, 0.8384, 0.7078], ["O", 0.67, 0.2504, 0.7975], ["Ta", 0.6882, 0.341, 0.4395], ["O", 0.4547, 0.4816, 0.6172], ["O", 0.7011, 0.5137, 0.6137], ["O", 0.6542, 0.2078, 0.3161], ["Ta", 0.8095, 0.8969, 0.5522], ["Ta", 0.7504, 0.2569, 0.6434], ["La", 0.7499, 0.4646, 0.7584], ["Ta", 0.1146, 0.4525, 0.295], ["La", 0.6597, 0.9168, 0.6666], ["O", 0.2605, 0.777, 0.4814], ["O", 0.5104, 0.8387, 0.4729], ["Ta", 0.5054, 0.3779, 0.6578], ["Ta", 0.0165, 0.2969, 0.3931], ["O", 0.0455, 0.6964, 0.4148], ["Ta", 0.8151, 0.3941, 0.314], ["O", 0.1111, 0.3811, 0.2357], ["O", 0.4974, 0.23, 0.3876], ["La", 0.3793, 0.3612, 0.4171], ["O", 0.0758, 0.9414, 0.3814], ["O", 0.7537, 0.8405, 0.7293], ["O", 0.705, 0.6193, 0.7932], ["O", 0.8657, 0.3978, 0.69], ["O", 0.9139, 0.2881, 0.3223], ["O", 0.0779, 0.3469, 0.6737], ["O", 0.9735, 0.9261, 0.5342], ["O", 0.8676, 0.6901, 0.3362], ["O", 0.1337, 0.6094, 0.6699], ["O", 0.4301, 0.9919, 0.5361], ["O", 0.0989, 0.4929, 0.4866], ["O", 0.3307, 0.6069, 0.5362], ["O", 0.5877, 0.0038, 0.7366], ["La", 0.563, 0.4863, 0.542], ["O", 0.2673, 0.1328, 0.4485], ["Ta", 0.206, 0.8948, 0.7713], ["O", 0.5068, 0.6983, 0.694], ["O", 0.5801, 0.4094, 0.4618], ["O", 0.096, 0.2894, 0.8632], ["O", 0.8361, 0.0534, 0.5857], ["Ta", 0.1761, 0.0544, 0.6671], ["O", 0.115, 0.1665, 0.2241], ["O", 0.5192, 0.7194, 0.7989], ["O", 0.7342, 0.8648, 0.3962], ["O", 0.6067, 0.1618, 0.4626], ["O", 0.0479, 0.8645, 0.648], ["O", 0.9025, 0.3235, 0.5946], ["O", 0.7767, 0.7895, 0.6136], ["O", 0.2739, 0.5604, 0.8433], ["La", 0.0458, 0.0521, 0.4578], ["Ta", 0.1818, 0.4, 0.8055], ["Ta", 0.3774, 0.7702, 0.3447], ["O", 0.1407, 0.3089, 0.4442], ["O", 0.1538, 0.0215, 0.7349], ["O", 0.1612, 0.3374, 0.3368], ["O", 0.4814, 0.9481, 0.3729], ["O", 0.9869, 0.5227, 0.2873], ["O", 0.0517, 0.8382, 0.8106], ["Ta", 0.0389, 0.4696, 0.726], ["O", 0.1819, 0.3923, 0.5903], ["Ta", 0.8528, 0.679, 0.634], ["Ta", 0.4075, 0.7943, 0.5381], ["O", 0.8451, 0.9674, 0.294], ["Ta", 0.0487, 0.7868, 0.3508], ["O", 0.6881, 0.7212, 0.512], ["Ta", 0.1594, 0.7699, 0.6394], ["Ta", 0.5174, 0.2806, 0.3195], ["O", 0.2281, 0.5212, 0.7441], ["O", 0.844, 0.6495, 0.6992], ["Ta", 0.6182, 0.6794, 0.7497], ["O", 0.0782, 0.4879, 0.383], ["O", 0.6155, 0.2983, 0.6755], ["La", 0.3112, 0.552, 0.6559], ["O", 0.2754, 0.7914, 0.8046], ["Ta", 0.1919, 0.4065, 0.5189], ["O", 0.5686, 0.065, 0.6413], ["O", 0.5598, 0.4961, 0.7133], ["O", 0.5041, 0.4347, 0.3382], ["O", 0.0876, 0.8846, 0.2836], ["O", 0.4582, 0.2611, 0.589], ["O", 0.3326, 0.2365, 0.6774], ["Ta", 0.1549, 0.6289, 0.438], ["La", 0.7192, 0.0414, 0.3481], ["O", 0.6852, 0.4191, 0.2798], ["O", 0.0683, 0.1139, 0.6375], ["La", 0.8007, 0.1967, 0.5148], ["O", 0.3718, 0.0546, 0.7855], ["Ta", 0.6351, 0.7876, 0.4544], ["O", 0.6626, 0.2317, 0.575], ["O", 0.7858, 0.97, 0.4883], ["O", 0.5292, 0.9504, 0.8416], ["O", 0.5437, 0.7961, 0.3186], ["O", 0.2915, 0.3285, 0.7865], ["O", 0.2778, 0.6177, 0.2973], ["O", 0.828, 0.1563, 0.6661], ["O", 0.5463, 0.6208, 0.4207], ["O", 0.4132, 0.7549, 0.9071], ["La", 0.0955, 0.0972, 0.3102], ["O", 0.5651, 0.8415, 0.5724], ["Ta", 0.548, 0.0721, 0.7901], ["O", 0.226, 0.8019, 0.3386], ["O", 0.2994, 0.7774, 0.5994], ["O", 0.0324, 0.2306, 0.5318], ["O", 0.349, 0.1703, 0.2956], ["O", 0.9711, 0.1133, 0.3799], ["O", 0.8134, 0.4068, 0.4876], ["O", 0.3224, 0.6685, 0.4038], ["O", 0.8456, 0.2338, 0.4215], ["La", 0.6585, 0.6744, 0.3376], ["O", 0.7849, 0.4348, 0.3783], ["H", 0.1572, 0.1538, 0.1949], ["H", 0.8258, 0.954, 0.2587], ["H", 0.1718, 0.9035, 0.2686], ["H", 0.1171, 0.2571, 0.2222], ["H", 0.9582, 0.8084, 0.8037], ["H", 0.2733, 0.2443, 0.7716], ["H", 0.3574, 0.6686, 0.9228], ["H", 0.0008, 0.235, 0.8687]]}, "structure_after_r2scan": {"lattice_angstrom": [[11.46, 0.0, 0.0], [-5.73, 9.924, 0.0], [0.0, 0.0, 26.71]], "sites_fractional": [["Mo", 0.1753, 0.7149, 0.0727], ["Se", 0.8408, 0.3806, 0.011], ["Se", 0.8426, 0.3803, 0.1359], ["Mo", 0.3423, 0.047, 0.0731], ["Se", 0.0072, 0.7132, 0.0109], ["Se", 0.0088, 0.7137, 0.1356], ["Mo", 0.1741, 0.2133, 0.073], ["Se", 0.8407, 0.879, 0.0111], ["Se", 0.8421, 0.8812, 0.1357], ["Mo", 0.3416, 0.5474, 0.0734], ["Se", 0.0077, 0.2134, 0.0106], ["Se", 0.006, 0.2136, 0.1341], ["Mo", 0.508, 0.8801, 0.0734], ["Se", 0.1759, 0.548, 0.0106], ["Se", 0.1746, 0.5488, 0.1348], ["Mo", 0.5082, 0.3803, 0.0737], ["Se", 0.1747, 0.0465, 0.0109], ["Se", 0.1752, 0.0459, 0.1348], ["Mo", 0.675, 0.7132, 0.074], ["Se", 0.3417, 0.3805, 0.0112], ["Se", 0.3408, 0.3802, 0.1355], ["Mo", 0.8406, 0.0464, 0.0727], ["Se", 0.5096, 0.7136, 0.0117], ["Se", 0.5077, 0.7136, 0.136], ["Mo", 0.6752, 0.2139, 0.0735], ["Se", 0.3426, 0.8814, 0.0107], ["Se", 0.3413, 0.8802, 0.1355], ["Mo", 0.8415, 0.5468, 0.0737], ["Se", 0.5088, 0.2145, 0.0112], ["Se", 0.5082, 0.2134, 0.1358], ["Mo", 0.0078, 0.8797, 0.0732], ["Se", 0.6747, 0.5469, 0.0116], ["Se", 0.675, 0.5465, 0.1362], ["Mo", 0.0082, 0.3811, 0.0727], ["Se", 0.6738, 0.0468, 0.0109], ["Se", 0.675, 0.0468, 0.1355], ["O", 0.3357, 0.3765, 0.5021], ["O", 0.286, 0.9864, 0.6228], ["O", 0.9884, 0.6453, 0.5987], ["Ta", 0.0031, 0.2298, 0.6144], ["O", 0.9828, 0.5546, 0.7627], ["Ta", 0.3907, 0.7416, 0.8351], ["O", 0.0124, 0.3296, 0.7744], ["La", 0.3805, 0.9973, 0.4332], ["Ta", 0.4678, 0.0904, 0.5893], ["O", 0.2113, 0.8289, 0.703], ["O", 0.6606, 0.2337, 0.7935], ["Ta", 0.6838, 0.3208, 0.4371], ["O", 0.4429, 0.4646, 0.6143], ["O", 0.6926, 0.5033, 0.61], ["O", 0.6505, 0.2041, 0.3092], ["Ta", 0.8085, 0.8865, 0.5505], ["Ta", 0.7457, 0.2426, 0.6402], ["La", 0.742, 0.4499, 0.7542], ["Ta", 0.1014, 0.4527, 0.2902], ["La", 0.6569, 0.9042, 0.6651], ["O", 0.2634, 0.7687, 0.4779], ["O", 0.5109, 0.8255, 0.4688], ["Ta", 0.501, 0.3652, 0.6538], ["Ta", 0.0203, 0.2994, 0.3886], ["O", 0.0093, 0.6664, 0.4241], ["Ta", 0.8048, 0.3928, 0.3104], ["O", 0.1155, 0.3928, 0.2306], ["O", 0.4937, 0.2153, 0.383], ["La", 0.3771, 0.3449, 0.4159], ["O", 0.0316, 0.9122, 0.3874], ["O", 0.7407, 0.823, 0.7291], ["O", 0.6914, 0.5993, 0.79], ["O", 0.8619, 0.3834, 0.6875], ["O", 0.9083, 0.2894, 0.318], ["O", 0.0755, 0.3374, 0.6707], ["O", 0.9746, 0.9202, 0.5337], ["O", 0.8655, 0.6637, 0.3333], ["O", 0.1255, 0.5994, 0.6668], ["O", 0.4304, 0.9806, 0.5326], ["O", 0.1055, 0.4897, 0.4788], ["O", 0.3336, 0.5956, 0.5325], ["O", 0.5762, 0.9857, 0.7335], ["La", 0.5554, 0.4799, 0.5382], ["O", 0.2589, 0.1129, 0.439], ["Ta", 0.1974, 0.8823, 0.7671], ["O", 0.4995, 0.6837, 0.6907], ["O", 0.5695, 0.3788, 0.463], ["O", 0.1169, 0.2597, 0.8497], ["O", 0.8345, 0.0448, 0.5827], ["Ta", 0.1717, 0.0404, 0.6635], ["O", 0.1394, 0.1896, 0.2305], ["O", 0.5064, 0.7016, 0.7986], ["O", 0.7277, 0.8526, 0.3911], ["O", 0.6056, 0.1383, 0.4553], ["O", 0.0415, 0.8518, 0.6427], ["O", 0.8985, 0.3117, 0.592], ["O", 0.7732, 0.7809, 0.6122], ["O", 0.2606, 0.5471, 0.8416], ["La", 0.0426, 0.0524, 0.4584], ["Ta", 0.1908, 0.3965, 0.7994], ["Ta", 0.3787, 0.7469, 0.3448], ["O", 0.1446, 0.3058, 0.4387], ["O", 0.1401, 0.0045, 0.7309], ["O", 0.1512, 0.3364, 0.3303], ["O", 0.4838, 0.9331, 0.3631], ["O", 0.9698, 0.5133, 0.2783], ["O", 0.0496, 0.8307, 0.8098], ["Ta", 0.0349, 0.46, 0.723], ["O", 0.1705, 0.3835, 0.5853], ["Ta", 0.8478, 0.6669, 0.6305], ["Ta", 0.4069, 0.7836, 0.5338], ["O", 0.8521, 0.9767, 0.2871], ["Ta", 0.0328, 0.7664, 0.3618], ["O", 0.691, 0.713, 0.5103], ["Ta", 0.1532, 0.7579, 0.6341], ["Ta", 0.5065, 0.2643, 0.3151], ["O", 0.2267, 0.518, 0.7391], ["O", 0.8422, 0.6383, 0.6956], ["Ta", 0.6029, 0.6617, 0.7483], ["O", 0.0706, 0.4877, 0.3767], ["O", 0.6146, 0.2897, 0.6719], ["La", 0.3051, 0.5471, 0.6493], ["O", 0.2702, 0.7796, 0.8], ["Ta", 0.1874, 0.3986, 0.5136], ["O", 0.5642, 0.0537, 0.639], ["O", 0.5552, 0.4833, 0.7088], ["O", 0.482, 0.4116, 0.3356], ["O", 0.111, 0.8708, 0.2976], ["O", 0.4552, 0.2485, 0.5852], ["O", 0.3335, 0.2171, 0.6752], ["Ta", 0.154, 0.631, 0.4313], ["La", 0.7275, 0.041, 0.3454], ["O", 0.6695, 0.417, 0.2787], ["O", 0.0709, 0.1073, 0.6333], ["La", 0.7938, 0.178, 0.5123], ["O", 0.3631, 0.0413, 0.7813], ["Ta", 0.6382, 0.7773, 0.4509], ["O", 0.6591, 0.2177, 0.5722], ["O", 0.7866, 0.9578, 0.4848], ["O", 0.5213, 0.9369, 0.8392], ["O", 0.5288, 0.7489, 0.3174], ["O", 0.3219, 0.3535, 0.7764], ["O", 0.2516, 0.6335, 0.2945], ["O", 0.8251, 0.1436, 0.6637], ["O", 0.5568, 0.6027, 0.422], ["O", 0.3898, 0.7444, 0.9066], ["La", 0.0892, 0.0777, 0.3099], ["O", 0.5649, 0.8336, 0.5689], ["Ta", 0.5381, 0.0555, 0.7869], ["O", 0.2173, 0.7808, 0.3713], ["O", 0.2935, 0.7603, 0.5948], ["O", 0.0269, 0.2206, 0.5247], ["O", 0.3402, 0.15, 0.2903], ["O", 0.9723, 0.113, 0.3753], ["O", 0.8079, 0.3845, 0.4856], ["O", 0.3268, 0.6397, 0.4015], ["O", 0.8463, 0.2271, 0.4163], ["La", 0.6527, 0.6431, 0.337], ["O", 0.7746, 0.4222, 0.3766], ["H", 0.2225, 0.2084, 0.2145], ["H", 0.83, 0.9611, 0.252], ["H", 0.1981, 0.895, 0.2842], ["H", 0.1317, 0.2759, 0.2274], ["H", 0.9548, 0.7936, 0.8031], ["H", 0.3103, 0.2702, 0.763], ["H", 0.3337, 0.6585, 0.9227], ["H", 0.025, 0.196, 0.8577]]}, "definitions": "The barrier for holes is the channel's valence edge less the insulator's, and that for electrons is the insulator's conduction edge less the channel's. By our own rule, the glass's valence edge passes over one filled level for every 20 anions, which in oxides usually puts it 0.2 to 0.7 eV under the highest, and with nitrogen can put it further. Its conduction edge passes over up to as many empty levels that are spread over fewer than ten atoms.", "run_times": ["r²SCAN and HSE06 on the channel in our DFT code, 2 runs (3 to 12 atoms): 10 to 58 s each on 16 vCPUs (AMD EPYC).", "melt, quench and vibrations of the glass with PET-MAD, 6 runs (96 atoms): 793 to 2,011 s each on 4 vCPUs (AMD EPYC, Intel Xeon).", "r²SCAN relaxation of the glass in our DFT code, 6 runs (96 atoms): 142 to 574 s each on 16 vCPUs (AMD EPYC, Intel Xeon).", "levels of the glass in our DFT code, once with HSE06 and twice with dielectric-dependent PBE0, 6 runs (96 atoms): 222 to 411 s each on 16 vCPUs (AMD EPYC, Intel Xeon).", "melt and quench of the film with PET-MAD, 16 runs (127 atoms): 1,519 to 6,025 s each on 4 vCPUs (AMD EPYC).", "relaxation of the sheet on the film with PET-MAD and D3, 16 runs (163 atoms): 392 to 1,162 s each on 4 vCPUs (AMD EPYC).", "r²SCAN+rVV10 relaxation of the stack in our DFT code, 16 runs (163 atoms): 99 to 319 s each on 16 vCPUs (AMD EPYC, Intel Xeon)."]}